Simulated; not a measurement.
{"formula": "FeOTe", "space_group": "Cmmm", "property": "electric field gradients and quadrupole couplings", "method": {"name": "r²SCAN", "program": "dft", "known_error": "In our tests on 74 crystals, none a known magnet or with a U, 83 quadrupole couplings lay typically 10% from the measured ones, but small ones can be far off, and in four salts with nearly degenerate d orbitals Fe's Mössbauer splittings were mostly 1.6 to 3 times too large."}, "notes": ["The gradients are for atoms at rest. Vzz is the tensor's principal value of largest size. A coupling is the size of eQVzz/h, for the isotope's tabulated quadrupole moment Q (Stone, IAEA, INDC(NDS)-0833, 2021).", "Spin–orbit coupling is left out, which can move the gradients at and beside Te. In our tests it moved some heavy elements' by next to nothing, and Bi's in Bi₂Se₃ by over half.", "The gradients are those of the magnetic state, whose order, uneven filling of the orbitals or slight distortion can give a site a gradient or an asymmetry that the structure's symmetry forbids. Where it makes a site's atoms differ, the largest is given. An NQR line leaves out the hyperfine field of that order, which would split it.", "The remaining notes are on the crystal's structure and ground state.", "Without a U, r²SCAN can turn an insulating oxide or halide with moments into a metal.", "r²SCAN can give a metal moments that are too large, or that the real one lacks, and can choose the wrong order."], "caution": "Some of these results are doubtful; see the notes after them.", "values": {"sites": {"Fe": {"Vzz_1e21_V_per_m2": -4.39, "asymmetry": 0.09}, "O": {"Vzz_1e21_V_per_m2": -5.34, "asymmetry": 0.09, "Vzz_axis": "along c", "isotope": "17O", "quadrupole_coupling_size_MHz": 3.31, "highest_NQR_line_MHz": 0.991}, "Te": {"Vzz_1e21_V_per_m2": -50.1, "asymmetry": 0.43}}}, "structure": {"cell": {"a": 3.868, "b": 4.494, "c": 5.869}, "sites": [["Fe", "2a", 0, 0, 0], ["O", "2b", 0.5, 0, 0], ["Te", "2d", 0, 0, 0.5]], "relaxed_in": "r²SCAN", "starting_structure": "a calculated one from the Alexandria database"}, "ground_state": {"method": "r²SCAN", "program": "dft", "energy_above_hull_meV_per_atom": 214, "magnetic_order": "antiferromagnetic"}, "notes_on_the_results": {"notes": ["By Löwdin's projections, O's p orbital along the axis of Vzz holds 1.81 electrons, and the two across it 1.69 each on average. These counts move charge from anions to cations, so they compare only between sites with like neighbours, and to about 0.03 electron. In our tests an imbalance of under 0.2 electron followed the gradient poorly.", "At Fe and Te, a coarser mesh of k-points may change the gradient by up to a quarter, or by 0.04 × 10²¹ V/m² where it is small.", "The remaining notes are on the crystal's structure and ground state.", "The crystal's relaxation began in space group Pmmn with 6 atoms in the primitive cell, and ended within 0.03 Å of the higher symmetry of space group Cmmm.", "Another structure of this formula, one from Alexandria in space group Amm2, lies 49 meV per atom below the crystal."]}, "run_times": {"this_property": ["r²SCAN single point with electric field gradients, 2 runs (12 atoms, spin-polarised): 72 s (972 k-points) and 1.7 min (504 k-points) on 16 vCPUs.", "r²SCAN single point (12 atoms, 504 k-points, spin-polarised): 45 s on 16 vCPUs (AMD EPYC).", "Together these used 58 vCPU-minutes."]}}